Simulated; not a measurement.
{"formula": "Ba2Mg4Sn3Bi", "space_group": "P-4m2", "property": "optical response and colour of a metal", "method": {"name": "r²SCAN", "program": "dft", "known_error": "In our tests on 21 metals, its reflectance near 633 nm missed the measured one by 4 percentage points in the median, but by 19 to 28 in copper, TiN and AuAl₂, and in an earlier test by 38 in VN."}, "notes": ["The spectrum is that of independent particles, without local fields or spin–orbit coupling. The free electrons' damping isn't calculated, but taken as 0.1 eV. The transitions between bands are smeared by 0.1 eV, and their lifetimes, which would smooth peaks and dips, are left out.", "A reflectance is a flat surface's at normal incidence, and the colour is that of its mirror reflection in daylight. They and ε are means over polarisations. The film is free-standing and has that mean ε, and the sunlight is AM1.5G. The sphere is far smaller than the wavelength, and a value for a range is a mean over photon energy.", "The lowest plasmon is taken as the first energy at which ε₁ rises through zero with an ε₂ under 2, or under 5 if that zero is sharp. The strongest peak of energy loss can lie far higher. Over 8 eV ε₁ often grazes zero, so the plasmon can be many eV wide, and another zero could have counted. Its energy hasn't been tested against measurement."], "values": {"unscreened_plasma_energy_of_free_electrons_eV": 4.07, "least_unscreened_plasma_energy_over_polarisations_eV": 0.36, "polarisation_of_plasmon_and_onset": "across c", "lowest_plasmon_eV": 10.97, "interband_onset_eV": null, "reflectance_percent": {"450 nm": 56, "550 nm": 51, "633 nm": 44, "650 nm": 43}, "permittivity_at_633_nm": {"ε1": 14, "ε2": 16}, "interband_ε2": {"0.5 eV": 13, "0.75 eV": 9.4, "1 eV": 5.4, "1.25 eV": 5.8, "1.5 eV": 9.5, "2 eV": 17, "3 eV": 19, "5 eV": 5.1}, "colour_CIELAB": {"L*": 76, "a*": -2, "b*": -5, "C*": 6}, "sunlight_absorbed_by_an_opaque_piece_percent": 49, "daylight_through_a_10_nm_film_percent": 21, "width_of_hyperbolic_range_eV": 0.81, "absorption_of_a_small_sphere_in_water_um2_per_um3": {"400 to 700 nm": 11, "700 to 1350 nm": 7.8}, "mean_interband_ε2_from_800_to_2500_nm": 8.2}, "structure": {"cell": {"a": 5.005, "c": 11.958}, "sites": [["Ba", "2g", 0, 0.5, 0.25], ["Mg", "1a", 0, 0, 0], ["Mg", "1b", 0.5, 0.5, 0], ["Mg", "2g", 0, 0.5, 0.6331], ["Sn", "1c", 0.5, 0.5, 0.5], ["Sn", "2g", 0, 0.5, 0.8669], ["Bi", "1d", 0, 0, 0.5]], "relaxed_in": "r²SCAN", "starting_structure": "a calculated one from the Alexandria database"}, "ground_state": {"method": "r²SCAN", "program": "dft", "energy_above_hull_meV_per_atom": 48, "magnetic_order": "none"}, "notes_on_the_results": {"notes": ["The free electrons' plasma energy is 4.07 eV (5.0 across c and 0.4 along c). The plasmon is given for light polarised across c, where the crystal conducts best. That polarisation's ε₁ first rises through zero at 1.30 eV, but with an ε₂ of 7.2 that is too damped to count as a plasmon. The lowest zero that is sharp, or has little loss, is the plasmon at 10.97 eV.", "Up to 8 eV, the mean ε₂ of the transitions between bands has a local peak of 23 at 2.6 eV. For light polarised across c, the ε₂ of the transitions between bands is already over 1 at 0.3 eV, the lowest energy that is looked at, so no onset is given. A clear window, in which it stays under 1 just above the plasmon, is looked for only where the plasmon lies under 5 eV.", "At 633 nm, by axis, ε is 11 + 12i across c and 20 + 24i along c. Depending on the polarisation, it reflects 40% across c and 52% along c, a contrast of 13 points by the unrounded values.", "Between 0.5 and 5 eV, a small sphere of it in water absorbs with its most prominent peak at 1.21 eV, where its cross-section for each volume is 13 μm² per μm³ and ε is −3.0 + 6.9i for the polarisation that absorbs most. By 5 eV that cross-section has risen further, to 103. The sphere's plasmon needs ε₁ near −3.5 and a small ε₂.", "From 0.3 eV, the lowest energy that is looked at, to 1.11 eV the crystal is hyperbolic: ε₁ is negative for one polarisation and positive for another, and in both larger in size than ε₂. The loss matters least at 0.37 eV, where ε is −150 + 56i across c and 22 + 4.2i along c. Its upper end is set by the negative ε₁, and just beyond it ε is −7.0 + 7.1i across c."]}, "run_times": {"this_property": ["r²SCAN single point with independent-particle optics (10 atoms, 196 k-points, 98-point k-mesh for the optics, 151 bands, k·p interpolation between the k-points): 1.9 min on 4 vCPUs (AMD EPYC)."]}}